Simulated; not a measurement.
{"formula": "BiSnSbO6", "space_group": "P-31c", "property": "large polarons", "method": {"name": "r²SCAN, by Fröhlich's model and Feynman's solution of it, from the band masses, the Born charges and the vibrations at Γ", "program": "dft", "known_error": "In our tests on six simple semiconductors and halides, the electrons' coupling lay within 20% of the value that follows from measurements in five (listed by Devreese, arXiv:cond-mat/0004497) and was half of it in CuCl (whose measured phonon we took from memory), and holes, edges of d or f bands and compounds of Pb, Bi or Po weren't tested."}, "notes": ["Spin–orbit coupling is left out. Where an edge is made of the levels of Bi or Sn or Sb, other than s levels, it can change that carrier's mass severalfold, and the other values change with the mass.", "Masses are in electron masses, at the polar phonons' energy from each band edge, and α is the Fröhlich coupling. The model leaves out short-range forces, which can trap a carrier whatever its α.", "Here k is in the reciprocal vectors of the cell that is given.", "The remaining notes are on the crystal's structure and ground state.", "With spin–orbit coupling a gap in r²SCAN is usually too narrow, so it needn't be nearer the real one than the gap without."], "values": {"electron_frohlich_coupling": 1.97, "electron_polaron_binding_meV": 109, "electron_polaron_mass_m_e": 0.67, "hole_frohlich_coupling": 2.34, "hole_polaron_binding_meV": 130, "hole_polaron_mass_m_e": 1.1, "mean_longitudinal_polar_phonon_meV": 54}, "structure": {"cell": {"a": 5.359, "c": 9.925}, "sites": [["Bi", "2b", 0, 0, 0], ["Sn", "2c", "1/3", "2/3", 0.25], ["Sb", "2d", "2/3", "1/3", 0.25], ["O", "12i", 0.0104, 0.3699, 0.6395]], "relaxed_in": "r²SCAN", "starting_structure": "a calculated one from the Alexandria database"}, "ground_state": {"method": "r²SCAN", "program": "dft", "energy_above_hull_meV_per_atom": 29, "magnetic_order": "none"}, "notes_on_the_results": {"notes": ["ε∞ is 4.67 and ε₀ is 23.8, and 1/ε∞ − 1/ε₀, as a mean over directions, is 0.172. The longitudinal polar modes that screen most lie between 17 and 83 meV. One mean stands for them only roughly.", "Electrons, at Γ: the conductivity mass is 0.46, and α uses ⟨√m⟩² = 0.47. Summed over the polar modes, α is 1.97, and with a mean phonon of 54 meV the length √(ħ/2mω) is 12.3 Å. The polaron is bound by 109 meV, and its mass is 0.67.", "Holes, at a point near k = (0.34, 0.33, 0.32): the conductivity mass is 0.66, and α uses ⟨√m⟩² = 0.66. Summed over the polar modes, α is 2.34, and with a mean phonon of 54 meV the length √(ħ/2mω) is 10.3 Å. The polaron is bound by 130 meV, and its mass is 1.1.", "The remaining notes are on the crystal's structure and ground state.", "Without spin–orbit coupling, a wide gap in r²SCAN of an oxide of Bi is typically within about 10% of the measured edge of absorption."]}, "run_times": {"this_property": ["r²SCAN DFPT Γ-point phonons, permittivity and Born charges with their ground state (18 atoms, 48 k-points, further k-points of its own for the field's response): 47 s on 16 vCPUs (AMD EPYC).", "r²SCAN single point with band energies, 2 runs (18 atoms, 48 k-points): 8 s (bands at 56 k-points) and 21 s (bands at 197 k-points) on 16 vCPUs (AMD EPYC).", "r²SCAN single point with band energies (18 atoms, 48 k-points, bands at 1 k-point): 7 s on 4 vCPUs (AMD EPYC).", "Together these used 21 vCPU-minutes."]}}